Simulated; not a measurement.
{"material": "AlN with Ca on 16.7% of the cation sites and Zr on 16.7% of the cation sites, as a (0001) film at +2% biaxial strain", "series": ["AlN with 8 X on cation sites and 8 Zr on cation sites, in a cell of 48 formula units, as a film at +2% strain: the element X changes", "AlN with 8 Ca on cation sites and 8 X on cation sites, in a cell of 48 formula units, as a film at +2% strain: the element X changes", "AlN with n Ca on cation sites and n Zr on cation sites, in a cell of 48 formula units, as a film at +2% strain: the number n changes", "AlN with 8 Ca on cation sites and 8 Zr on cation sites, in a cell of 48 formula units, as a film: the strain changes"], "method": "Plane-wave PAW DFT in our DFT code, with static nuclei, in a neutral periodic cell of 48 formula units, Al32Ca8Zr8N48. Structures were searched with the learned potential PET-MAD, which also proposed the steps, and relaxed on r²SCAN+rVV10's forces at the k-point (¼, ¼, ¼). Values in r²SCAN, PBEsol and LDA are each relaxed again in that functional, on its own lattice, and HSE06's are single points on the r²SCAN+rVV10 structures. Energies, gaps and charges are taken on four k-points that include Γ, after a search for lower electronic states, which also tries spin in the main method, and in the others if the gap is narrow. A gap is between the last filled and the first empty level there, a defect's included. The smooth cutoff is centred at 570 eV, or 510 eV in HSE06. The film is a bulk cell with no surfaces, whose plane is held at this strain from the same composition's stress-free wurtzite phase (positive is tensile). Its height is free. The cations are in one fixed quasi-random arrangement. Coordinations are Hoppe's effective ones, with their weighted bond lengths. The dopants' and vacancies' sites aren't searched again in the reversed state, so it can differ in energy. Uniform reversal is a climbing elastic band on which the columns of atoms along c are held in step. The atoms are otherwise free. A barrier is its top over the starting state. That top wasn't tested for a second unstable direction, so a lower way may lie beside it. The polarisation is half the charge that a reversal moves along c, by Berry phases. Those phases, and the images' and the reversed state's energies, are at (¼, ¼, ¼). The steepest slope is the field along c at which the band's own path would run downhill throughout. Nothing is relaxed in a field, so it only estimates the intrinsic coercive field. Real films switch by nuclei and moving walls, at lower fields. The free path holds no atoms, and its barrier depends on the cell's size. It was searched with PET-MAD, on which its way between the saddles rests. The other methods have only the saddle that is highest in the main one.", "known_errors": ["The checks against measurements give mean differences, for r²SCAN+rVV10 unless another method is named. Our marks were set beforehand. A value's is in brackets, and changes between compositions or stresses have to be within 50% of their size, with 80% going the right way.", "The polarisation, against the remanent one of AlScN, AlBN, AlYN, AlGdN, GaScN and ZnMgO films: 7% off on 15 values (mark 10%); the changes are 37% off; 6 of 6 go the right way. This met our marks.", "The steepest slope of a uniform reversal's energy against its polarisation, in stress-free cells, against alloy films' coercive fields: 4.0 times as large on 9 values (mark 50%). This missed our marks. In clamped AlScN it's 6 times. Films switch by nuclei and moving walls.", "That slope's relative changes, against those of coercive fields: the changes are 39% off; 12 of 14 go the right way. This met our marks.", "Barriers have no measured values. Other dopants weren't checked, nor the effects of vacancies.", "VASP's r²SCAN+rVV10 differs by 1% on 6 barriers (of 228 meV per formula unit on average).", "In undoped crystals, on 24 barriers (of 409 meV per formula unit on average), the differences from the RPA are 3% for r²SCAN+rVV10, 4% for r²SCAN, 8% for PBEsol, 4% for LDA and 2% for HSE06.", "The free path is searched twice, the second time harder, and the lower sound one is kept. ", "Our DFT code warns that the Berry phases' mesh is coarse, but 2×2×4 k-points changed 7 polarisations by 0.2% at most.", "Another quasi-random arrangement of the dopants changed 12 uniform barriers by 4% on average, and 19 meV per formula unit at most."], "starting_state": {"r²SCAN+rVV10": {"a_A": 3.372, "c_A": 5.035, "c_over_a": 1.493, "mean_u": 0.3999, "least_and_most_buckling_of_a_column_A": [0.13, 0.69], "volume_per_cation_site_A3": 24.79, "by_element": {"Al": {"coordination": 3.8, "bond_A": 1.925, "bader_charge_e": 2.48}, "Ca": {"coordination": 4.2, "bond_A": 2.305, "bader_charge_e": 1.44}, "Zr": {"coordination": 4.0, "bond_A": 2.082, "bader_charge_e": 2.28}, "N": {"coordination": 3.5, "bond_A": 1.964, "bader_charge_e": -2.27}}, "mean_stress_in_the_plane_GPa": 5.2}, "gap_eV": {"r²SCAN+rVV10": 1.82, "HSE06": 2.59}}, "uniform_reversal": {"by the layered hexagonal structure": {"motion": "Each buckled layer flattens, and buckles the other way.", "barrier_meV_per_formula_unit": {"r²SCAN+rVV10": 198.6, "r²SCAN": 208.0, "PBEsol": 159.6, "LDA": 154.5, "HSE06": 198.0}, "polarisation_uC_per_cm2": {"r²SCAN+rVV10": 99.6, "r²SCAN": 100.1, "PBEsol": 97.5, "LDA": 97.7}, "steepest_slope_as_a_field_there_and_back_MV_per_cm": {"r²SCAN+rVV10": [20.3, 20.5], "r²SCAN": [21.1, 21.2], "PBEsol": [17.1, 17.2], "LDA": [17.4, 17.1]}, "reversed_state's_energy_meV_per_formula_unit": {"r²SCAN+rVV10": -17.6, "r²SCAN": -16.0, "PBEsol": -16.8, "LDA": -18.7}, "r²SCAN+rVV10": {"anions'_mean_travel_against_the_cations_A": 0.994, "effective_charge_of_an_anion_over_that_travel_e": -3.1, "images": {"charge_switched_uC_per_cm2": [0.0, 6.4, 15.5, 28.3, 46.2, 69.6, 96.0, 124.7, 150.2, 170.3, 184.0, 193.2, 199.1], "energy_meV_per_formula_unit": [0.0, 8.9, 35.0, 75.3, 127.1, 177.2, 198.3, 174.3, 118.8, 61.6, 18.4, -8.7, -17.6], "largest_force_left_eV_per_A": 0.08}}, "top": {"r²SCAN+rVV10": {"a_A": 3.372, "c_A": 4.572, "c_over_a": 1.356, "mean_u": 0.4955, "least_and_most_buckling_of_a_column_A": [-0.01, 0.06], "volume_per_cation_site_A3": 22.51, "by_element": {"Al": {"coordination": 3.7, "bond_A": 1.902, "bader_charge_e": 2.5}, "Ca": {"coordination": 4.7, "bond_A": 2.236, "bader_charge_e": 1.39}, "Zr": {"coordination": 4.4, "bond_A": 2.082, "bader_charge_e": 2.29}, "N": {"coordination": 3.5, "bond_A": 1.951, "bader_charge_e": -2.28}}, "mean_stress_in_the_plane_GPa": -12.1}, "gap_eV": {"r²SCAN+rVV10": 0.94, "HSE06": 1.61}}}}, "lowest_free_path_found": {"search": "PET-MAD relaxed 10 paths, towards 1 reversed state. The one that was kept, by its r²SCAN+rVV10 top, began as the route by the layered hexagonal structure, taken by single columns. It has 16 high summits in PET-MAD, of which r²SCAN+rVV10 refined 1.", "barrier_meV_per_formula_unit": {"r²SCAN+rVV10": 38.2, "r²SCAN": 37.6, "PBEsol": 35.2, "LDA": 34.7, "HSE06": 37.3}, "r²SCAN+rVV10": {"barrier_eV_per_cell": 1.83, "barrier_over_the_lowest_uniform_one": 0.19, "columns_at_the_top": {"under a fifth of the way": 10, "on their way": 2, "over four fifths of the way": 12}}, "top": {"r²SCAN+rVV10": {"a_A": 3.372, "c_A": 5.028, "c_over_a": 1.491, "mean_u": 0.4999, "least_and_most_buckling_of_a_column_A": [-0.63, 0.65], "volume_per_cation_site_A3": 24.75, "by_element": {"Al": {"coordination": 3.9, "bond_A": 1.921, "bader_charge_e": 2.48}, "Ca": {"coordination": 4.3, "bond_A": 2.315, "bader_charge_e": 1.44}, "Zr": {"coordination": 4.0, "bond_A": 2.085, "bader_charge_e": 2.3}, "N": {"coordination": 3.4, "bond_A": 1.958, "bader_charge_e": -2.28}}, "mean_stress_in_the_plane_GPa": 4.0}, "gap_eV": {"r²SCAN+rVV10": 2.27, "HSE06": 3.01}}}, "changes": {"from": "AlN with Ca on 16.7% of the cation sites and Zr on 16.7% of the cation sites, as a (0001) film at 0% biaxial strain", "the barrier to uniform reversal by the layered hexagonal structure, in meV per formula unit": {"r²SCAN+rVV10": -108.6, "r²SCAN": -106.6, "PBEsol": -106.3, "LDA": -109.7, "HSE06": -107.1, "methods_agree_on_the_sign": "yes"}, "the barrier on the lowest free path found, in meV per formula unit": {"r²SCAN+rVV10": 5.3, "r²SCAN": 9.6, "PBEsol": 0.9, "LDA": -3.4, "HSE06": 11.7, "methods_agree_on_the_sign": "no"}, "the polarisation that reverses by the layered hexagonal structure, in μC/cm²": {"r²SCAN+rVV10": -11.5, "r²SCAN": -11.1, "PBEsol": -12.4, "LDA": -13.1, "methods_agree_on_the_sign": "yes"}}, "r²SCAN+rVV10_structure_at_the_top_by_the_layered_hexagonal_structure": {"cell_A": [[10.115, 0.0, 0.0], [0.0, 11.68, 0.0], [0.0, 0.0, 9.145]], "fractional_positions": {"Al": "0.0036 0.0216 0.9756; 0.1596 0.2520 0.9809; 0.9968 0.1605 0.2427; 0.9927 0.0059 0.4750; 0.1562 0.2516 0.4705; 0.9950 0.1709 0.7084; 0.1521 0.4159 0.7143; 0.9897 0.6782 0.2315; 0.1649 0.9325 0.2293; 0.9871 0.5023 0.4780; 0.9847 0.6696 0.7163; 0.1595 0.9228 0.7233; 0.3291 0.1666 0.2355; 0.5038 0.4050 0.2385; 0.5038 0.2465 0.4850; 0.3344 0.4972 0.9720; 0.5098 0.7317 0.9514; 0.5107 0.9168 0.2344; 0.5202 0.7466 0.5001; 0.5153 0.9056 0.7239; 0.8381 0.2454 0.9629; 0.6667 0.1601 0.2448; 0.6768 0.9941 0.4801; 0.8292 0.2432 0.4877; 0.6707 0.1591 0.7142; 0.8371 0.4090 0.7161; 0.6652 0.4907 0.9557; 0.8387 0.9283 0.2200; 0.6746 0.4973 0.4971; 0.8276 0.7597 0.4867; 0.6847 0.6625 0.7251; 0.8433 0.9270 0.7287", "Ca": "0.1615 0.4137 0.2260; 0.3485 0.9955 0.9756; 0.3489 0.0017 0.4793; 0.3152 0.1572 0.7216; 0.5038 0.4155 0.7233; 0.3313 0.6811 0.7258; 0.6663 0.0042 0.9749; 0.8187 0.7665 0.9673", "Zr": "0.9962 0.4994 0.9652; 0.1604 0.7631 0.9719; 0.1548 0.7582 0.4774; 0.5010 0.2515 0.9744; 0.3433 0.6704 0.2224; 0.3310 0.4913 0.4836; 0.8265 0.4040 0.2321; 0.6745 0.6621 0.2261", "N": "0.9982 0.0043 0.2323; 0.1571 0.2294 0.2349; 0.9921 0.1674 0.4762; 0.1423 0.4188 0.4762; 0.0080 0.0116 0.7137; 0.1365 0.2636 0.7122; 0.9998 0.1791 0.9709; 0.1736 0.4158 0.9657; 0.9758 0.5214 0.2197; 0.1547 0.7575 0.2241; 0.9813 0.6622 0.4728; 0.1465 0.9240 0.4598; 0.9913 0.5045 0.7213; 0.1306 0.7642 0.7198; 0.9997 0.6671 0.9705; 0.1474 0.9297 0.9879; 0.3415 0.9974 0.2295; 0.5045 0.2447 0.2300; 0.3306 0.1982 0.4609; 0.5179 0.4106 0.4700; 0.3364 0.9530 0.7239; 0.5144 0.2316 0.7264; 0.3182 0.1835 0.9913; 0.4985 0.4265 0.9819; 0.3560 0.4985 0.2309; 0.5116 0.7563 0.2312; 0.3443 0.6746 0.4685; 0.5323 0.8992 0.4733; 0.3083 0.4946 0.7108; 0.5333 0.7446 0.7173; 0.3395 0.6592 0.9814; 0.5142 0.8793 0.9796; 0.6725 0.0000 0.2409; 0.8330 0.2317 0.2346; 0.6667 0.1629 0.4726; 0.8334 0.4105 0.4768; 0.6733 0.9992 0.7097; 0.8296 0.2478 0.7119; 0.6802 0.1853 0.9813; 0.8227 0.4057 0.9687; 0.6573 0.4860 0.2289; 0.8396 0.7672 0.2344; 0.6759 0.6576 0.4714; 0.8408 0.9193 0.4854; 0.6949 0.5056 0.7191; 0.8323 0.7558 0.7085; 0.6556 0.6424 0.9770; 0.8595 0.9407 0.9587"}}, "run_times": ["one route's r²SCAN+rVV10 relaxations and elastic bands in our DFT code, with starts and steps from PET-MAD (96 atoms): 982 s on 8 vCPUs (AMD EPYC 9755).", "a search for paths with PET-MAD, and its r²SCAN+rVV10 saddles in our DFT code, 2 runs (96 atoms): 2,741 to 7,280 s each on 16 vCPUs (AMD EPYC 9755, Intel Xeon 6975P-C).", "r²SCAN+rVV10 single points in our DFT code, with a search for lower electronic states and Bader charges (96 atoms): 739 s on 8 vCPUs (AMD EPYC 9755).", "the phases, bands and saddle relaxed again in r²SCAN, in our DFT code, with steps from PET-MAD (96 atoms): 452 s on 8 vCPUs (AMD EPYC 9755).", "r²SCAN single points in our DFT code, with a search for lower electronic states (96 atoms): 276 s on 8 vCPUs (AMD EPYC 9755).", "the phases, bands and saddle relaxed again in PBEsol, in our DFT code, with steps from PET-MAD (96 atoms): 533 s on 8 vCPUs (AMD EPYC 9755).", "PBEsol single points in our DFT code, with a search for lower electronic states (96 atoms): 304 s on 8 vCPUs (AMD EPYC 9755).", "the phases, bands and saddle relaxed again in LDA, in our DFT code, with steps from PET-MAD (96 atoms): 518 s on 8 vCPUs (AMD EPYC 9755).", "LDA single points in our DFT code, with a search for lower electronic states (96 atoms): 221 s on 8 vCPUs (AMD EPYC 9755).", "HSE06 single points in our DFT code, with a search for lower electronic states (96 atoms): 56 s on one H100.", "r²SCAN+rVV10 single points in our DFT code, with a search for lower electronic states and Berry phases (96 atoms): 490 s on 8 vCPUs (AMD EPYC 9755).", "r²SCAN single points in our DFT code, with a search for lower electronic states and Berry phases (96 atoms): 479 s on 8 vCPUs (AMD EPYC 9755).", "PBEsol single points in our DFT code, with a search for lower electronic states and Berry phases (96 atoms): 147 s on 8 vCPUs (AMD EPYC 9755).", "LDA single points in our DFT code, with a search for lower electronic states and Berry phases (96 atoms): 122 s on 8 vCPUs (AMD EPYC 9755)."]}